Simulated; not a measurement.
{"formula": "La4Sb2N2Se", "space_group": "C2/m", "property": "orbital make-up of the electronic states", "method": {"name": "r²SCAN+rVV10, with Löwdin's projections of the states", "program": "our DFT code", "known_error": "In our tests on 61 crystals, our DFT code and VASP agreed within 0.05 eV on a centre and 1 point on a share nine times in ten, but another choice of orbitals often changes a share by 10 to 60% of itself, and typically moves a centre by 0.1 eV, or by 0.3 for an early metal's d and 0.7 for a metal's p."}, "notes": ["Our DFT code projects the states on free atoms' orbitals, made orthogonal by Löwdin's method, and our own script averages over energy, so counts and shares are approximate.", "A shell's centre is the mean energy of the middle 80% of its filled states, over all its element's atoms, and its marks are the means around their 10% and 90% points. Its count includes its share of the bonds, so a formally empty shell has one too.", "What a shell has below the lowest energy that is counted, as in the 2s bands of N, O and F, is left out, so its count can be short.", "Energies are from the Fermi level, and states are counted down to −12 eV, or −17 for Sb 5s. A shell may have gaps between its marks, so its centre is a mean and needn't be a level. Weight in a distant band can pull a mark far out, and the centre too.", "Densities of states are of both spins, and are converged to about 5%, except beside narrow peaks and in dips. Those at the Fermi level are averaged over about 0.1 eV, so beside a steep edge they take in its tail.", "The rest of the states lies in shells that aren't named, such as most elements' outer s, or in no orbital, as between the atoms. Most metals' empty p shells aren't projected on, so their neighbours' counts and shares take in part of that weight.", "The d shell of La is wide enough to take in part of the neighbours' states, so its weight in the filled states and at the Fermi level can be too high.", "The f shell of La is empty in the free atom, so its count is mixed in from other states, and its weight in the filled states and at the Fermi level depends much on the projection.", "These states are calculated without spin–orbit coupling, which would split Sb 5p and Se 4p."], "caution": "The crystal's structure or ground state is in some doubt; see the notes after the results.", "values": {"filled_shells": {"La 5d": {"electrons_per_atom": 1.7, "centre_eV": -2.85, "lower_mark_eV": -6.6, "upper_mark_eV": -1.4}, "La 4f": {"electrons_per_atom": 0.2, "centre_eV": -2.1, "lower_mark_eV": -4.1, "upper_mark_eV": -0.8}, "Sb 5s": {"electrons_per_atom": 1.6, "centre_eV": -9.06, "lower_mark_eV": -10.3, "upper_mark_eV": -7.0}, "Sb 5p": {"electrons_per_atom": 3.6, "centre_eV": -2.22, "lower_mark_eV": -3.9, "upper_mark_eV": -0.8}, "N 2p": {"electrons_per_atom": 3.8, "centre_eV": -2.46, "lower_mark_eV": -3.2, "upper_mark_eV": -1.7}, "Se 4p": {"electrons_per_atom": 4.6, "centre_eV": -3.66, "lower_mark_eV": -4.2, "upper_mark_eV": -2.3}}, "states_at_the_fermi_level_per_eV_per_atom": 0.16, "mean_states_per_eV_per_atom_in_ranges_from_the_fermi_level": {"−1.5 to 0 eV": 0.25, "−0.3 to 0 eV": 0.11, "0 to 0.3 eV": 0.19, "0 to 1.5 eV": 0.32}, "shares_at_the_fermi_level_percent": {"La 5d": 41, "Sb 5p": 38, "La 4f": 7, "N 2p": 5, "Sb 5s": 1, "the rest": 8}, "states_at_the_fermi_level_per_eV_per_atom_of_its_element": {"La 5d": 0.14, "La 4f": 0.024, "Sb 5s": 0.006, "Sb 5p": 0.27, "N 2p": 0.037, "Se 4p": 0.007}}, "structure": {"cell": {"a": 15.978, "b": 4.367, "c": 8.581, "beta": 118.79}, "sites": [["La", "4i", 0.2249, 0, 0.1405], ["La", "4i", 0.4784, 0, 0.2271], ["Sb", "4i", 0.1009, 0, 0.5647], ["N", "4i", 0.3241, 0, 0.013], ["Se", "2a", 0, 0, 0]], "relaxed_in": "r²SCAN+rVV10", "starting_structure": "a calculated one from the Alexandria database"}, "ground_state": {"method": "r²SCAN+rVV10", "program": "our DFT code", "energy_above_hull_meV_per_atom": 44, "magnetic_order": "none"}, "notes_on_the_results": {"notes": ["Within 1.5 eV of the Fermi level the density of states, per eV and atom and averaged over about 0.1 eV, is highest (0.66) at the upper end of that range. Within 1.5 eV of the Fermi level it is lowest (0.098) at −0.45 eV.", "The remaining notes are on the crystal's structure and ground state.", "The ground state's bands, in r²SCAN+rVV10, touch or overlap only slightly, and that functional can close a real gap."]}, "run_times": {"this_property": ["Our DFT code, r²SCAN+rVV10 single point with density of states (9 atoms, 405 k-points, 2,304-point k-mesh for the density of states): 45 s on 16 vCPUs (AMD EPYC)."]}}